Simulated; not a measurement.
{"formula": "LaRh2GeSb", "space_group": "P4/nmm", "property": "orbital make-up of the electronic states", "method": {"name": "r²SCAN, with Löwdin's projections of the states", "program": "our DFT code", "known_error": "In our tests on 61 crystals, our DFT code and VASP agreed within 0.05 eV on a centre and 1 point on a share nine times in ten, but another choice of orbitals often changes a share by 10 to 60% of itself, and typically moves a centre by 0.1 eV, or by 0.3 for an early metal's d and 0.7 for a metal's p."}, "notes": ["Our DFT code projects the states on free atoms' orbitals, made orthogonal by Löwdin's method, and our own script averages over energy, so counts and shares are approximate.", "A shell's centre is the mean energy of the middle 80% of its filled states, over all its element's atoms, and its marks are the means around their 10% and 90% points. Its count includes its share of the bonds, so a formally empty shell has one too.", "Energies are from the Fermi level, and states are counted down to −12 eV, or −17 for La 5d, Ge 4s, Ge 4p, Sb 5s and Sb 5p. A shell may have gaps between its marks, so its centre is a mean and needn't be a level. Weight in a distant band can pull a mark far out, and the centre too.", "Densities of states are of both spins, and are converged to about 5%, except beside narrow peaks and in dips. Those at the Fermi level are averaged over about 0.1 eV, so beside a steep edge they take in its tail.", "The rest of the states lies in shells that aren't named, such as most elements' outer s, or in no orbital, as between the atoms. Most metals' empty p shells aren't projected on, so their neighbours' counts and shares take in part of that weight.", "The d shell of La is wide enough to take in part of the neighbours' states, so its weight in the filled states and at the Fermi level can be too high.", "The f shell of La is empty in the free atom, so its count is mixed in from other states, and its weight in the filled states and at the Fermi level depends much on the projection.", "These states are calculated without spin–orbit coupling, which would split Sb 5p."], "structure": {"origin_choice": 2, "cell": {"a": 4.388, "c": 10.473}, "sites": [["La", "2c", 0.25, 0.25, 0.2691], ["Rh", "2a", 0.75, 0.25, 0], ["Rh", "2c", 0.25, 0.25, 0.6126], ["Ge", "2b", 0.75, 0.25, 0.5], ["Sb", "2c", 0.25, 0.25, 0.8605]], "relaxed_in": "r²SCAN", "starting_structure": "a calculated one from the Open Quantum Materials Database"}, "values": {"filled_shells": {"La 5d": {"electrons_per_atom": 2.2, "centre_eV": -2.49, "lower_mark_eV": null, "upper_mark_eV": -0.3}, "La 4f": {"electrons_per_atom": 0.2, "centre_eV": -1.84, "lower_mark_eV": -5.1, "upper_mark_eV": -0.3}, "Rh 4d": {"electrons_per_atom": 8.4, "centre_eV": -2.67, "lower_mark_eV": -4.6, "upper_mark_eV": -1.1}, "Ge 4s": {"electrons_per_atom": 1.3, "centre_eV": -8.94, "lower_mark_eV": -10.3, "upper_mark_eV": -4.7}, "Ge 4p": {"electrons_per_atom": 2.7, "centre_eV": -3.14, "lower_mark_eV": -6.1, "upper_mark_eV": -0.5}, "Sb 5s": {"electrons_per_atom": 1.5, "centre_eV": -10.24, "lower_mark_eV": -10.7, "upper_mark_eV": -6.7}, "Sb 5p": {"electrons_per_atom": 3.3, "centre_eV": -3.85, "lower_mark_eV": -5.2, "upper_mark_eV": -1.0}}, "states_at_the_fermi_level_per_eV_per_atom": 0.55, "mean_states_per_eV_per_atom_in_ranges_from_the_fermi_level": {"−1.5 to 0 eV": 0.65, "−0.3 to 0 eV": 0.53, "0 to 0.3 eV": 0.66, "0 to 1.5 eV": 0.44}, "shares_at_the_fermi_level_percent": {"Rh 4d": 43, "La 5d": 23, "Sb 5p": 14, "Ge 4p": 12, "La 4f": 3, "Ge 4s": 1, "Sb 5s": 1, "the rest": 4}, "states_at_the_fermi_level_per_eV_per_atom_of_its_element": {"La 5d": 0.64, "La 4f": 0.069, "Rh 4d": 0.59, "Ge 4s": 0.02, "Ge 4p": 0.32, "Sb 5s": 0.014, "Sb 5p": 0.38}}, "ground_state": {"method": "r²SCAN", "program": "our DFT code", "energy_above_hull_meV_per_atom": 19, "magnetic_order": "none"}, "notes_on_the_results": {"notes": ["Part of La 5d lies far down, among the s bands, which pull its lower mark down to −7.8 eV, so that isn't given as a value.", "Within 1.5 eV of the Fermi level the density of states, per eV and atom and averaged over about 0.1 eV, is highest (0.81) at −0.40 eV. Within 1.5 eV of the Fermi level it is lowest (0.33) at +0.75 eV."]}, "run_times": {"this_property": ["Our DFT code, r²SCAN single point with density of states (10 atoms, 256 k-points, 1,575-point k-mesh for the density of states): 25 s on 16 vCPUs (AMD EPYC)."]}}